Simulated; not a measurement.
{"formula": "Rb2ZrF6", "space_group": "P-3m1", "property": "the optical frequencies, with the atoms that move in each", "method": {"name": "lattice dynamics at Γ, starting from the crystal as relaxed in BLYP", "program": "our DFT code", "run_in": "BLYP", "as_run": ["Our DFT code calculated the vibrations at Γ by perturbation theory in BLYP, for the relaxed crystal."], "in_general": "The harmonic frequencies at the zone centre of the primitive cell are calculated in the ground state's own method and magnetic order, for a metal or an insulator. They leave out the longitudinal shift, anharmonicity and the rest of the zone, so they can't show that a crystal is stable. Against 15 or more crystals' measurements, r²SCAN's and HSE06's highest frequency was typically 2 or 3% off, more if soft. Our DFT code gives the force constants, or VASP the forces on displaced atoms, from which our own scripts take them. The scripts impose the crystal's symmetry and the acoustic sum rule, and find the modes.", "caveats": ["An imaginary frequency means that in BLYP the crystal would distort along that vibration."]}, "notes": ["Our DFT code calculated the vibrations at Γ by perturbation theory in BLYP, for the relaxed crystal."], "caution": "Some of these results are doubtful; see the notes after them.", "structure": {"cell": {"a": 6.33, "c": 5.031}, "sites": [["Rb", "2d", "1/3", "2/3", 0.3227], ["Zr", "1a", 0, 0, 0], ["F", "6i", 0.1552, 0.8448, 0.7755]], "relaxed_in": "BLYP", "starting_structure": "a measured one from the Crystallography Open Database"}, "values": {"lowest_optical_vibration_at_Γ_in_cm⁻¹": -42, "highest_vibration_at_Γ_without_the_longitudinal_shift_in_cm⁻¹": 544}, "notes_on_the_results": {"notes": ["Optical vibrations at Γ in cm⁻¹, each with the element that has the largest share of its kinetic energy: 42i (100% F), 52 (100% Rb), 52 (×2, 98% F), 54 (54% Rb), 59 (×2, 53% Rb), 68 (×2, 98% Rb), 127 (100% F), 129 (×2, 100% F), 175 (64% F), 210 (×2, 66% F), 221 (×2, 99% F), 237 (100% F), 430 (×2, 100% F), 461 (75% F), 468 (×2, 69% F), 544 (100% F). In a polar crystal these are the transverse frequencies.", "An imaginary frequency means that in BLYP the crystal would distort along that vibration. Moving the atoms along the vibration at 42i cm⁻¹ would lower the space group to P-3.", "With an imaginary vibration, no element's frequency in step with its copies is given, nor the root mean square of all."]}, "run_times": {"this_calculation": ["Our DFT code, BLYP DFPT Γ-point phonons with their ground state (9 atoms, 80 k-points): 36 s on 4 vCPUs (AMD EPYC)."]}}